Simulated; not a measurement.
{"formula": "Mg2HfZr", "space_group": "P2_1/m", "property": "orbital make-up of the electronic states", "method": {"name": "r²SCAN, with Löwdin's projections of the states", "program": "our DFT code", "known_error": "In our tests on 61 crystals, our DFT code and VASP agreed within 0.05 eV on a centre and 1 point on a share nine times in ten, but another choice of orbitals often changes a share by 10 to 60% of itself, and typically moves a centre by 0.1 eV, or by 0.3 for an early metal's d and 0.7 for a metal's p."}, "notes": ["Our DFT code projects the states on free atoms' orbitals, made orthogonal by Löwdin's method, and our own script averages over energy, so counts and shares are approximate.", "A shell's centre is the mean energy of the middle 80% of its filled states, over all its element's atoms, and its marks are the means around their 10% and 90% points. Its count includes its share of the bonds, so a formally empty shell has one too.", "Energies are from the Fermi level, and states are counted down to −17 eV. A shell may have gaps between its marks, so its centre is a mean and needn't be a level. Weight in a distant band can pull a mark far out, and the centre too.", "Densities of states are of both spins, and are converged to about 5%, except beside narrow peaks and in dips. Those at the Fermi level are averaged over about 0.1 eV, so beside a steep edge they take in its tail.", "These states are calculated without spin–orbit coupling, which would split Hf 5d."], "caution": "Some of these results are doubtful; see the notes after them.", "values": {"filled_shells": {"Hf 5d": {"electrons_per_atom": 3.1, "centre_eV": -1.52, "lower_mark_eV": -3.0, "upper_mark_eV": -0.3}, "Zr 4d": {"electrons_per_atom": 3.2, "centre_eV": -1.5, "lower_mark_eV": -3.0, "upper_mark_eV": -0.3}}, "states_at_the_fermi_level_per_eV_per_atom": 0.71, "mean_states_per_eV_per_atom_in_ranges_from_the_fermi_level": {"−1.5 to 0 eV": 0.81, "−0.3 to 0 eV": 0.74, "0 to 0.3 eV": 0.8, "0 to 1.5 eV": 0.85}, "shares_at_the_fermi_level_percent": {"Zr 4d": 31, "Hf 5d": 28, "the rest": 42}, "states_at_the_fermi_level_per_eV_per_atom_of_its_element": {"Hf 5d": 0.78, "Zr 4d": 0.87}}, "structure": {"cell": {"a": 5.597, "b": 3.202, "c": 10.52, "beta": 100.6}, "sites": [["Mg", "2e", 0.1282, 0.25, 0.1254], ["Mg", "2e", 0.3732, 0.25, 0.8731], ["Hf", "2e", 0.5411, 0.25, 0.3836], ["Zr", "2e", 0.9536, 0.25, 0.6179]], "relaxed_in": "r²SCAN", "starting_structure": "a calculated one from the Alexandria database"}, "ground_state": {"method": "r²SCAN", "program": "our DFT code", "energy_above_hull_meV_per_atom": 57, "magnetic_order": "none"}, "notes_on_the_results": {"notes": ["Within 1.5 eV of the Fermi level the density of states, per eV and atom and averaged over about 0.1 eV, is highest (1.14) at +1.10 eV. Within 1.5 eV of the Fermi level it is lowest (0.59) at −0.60 eV.", "The rest of the states lies in shells that aren't named, such as most elements' outer s, or in no orbital, as between the atoms. At the Fermi level it is so large that the named shells are a poor description. Most metals' empty p shells aren't projected on, so their neighbours' counts and shares take in part of that weight.", "The remaining notes are on the crystal's structure and ground state.", "Another structure of this formula, one from OQMD in space group P4mm, lies 53 meV per atom below the crystal."]}, "run_times": {"this_property": ["Our DFT code, r²SCAN single point with density of states (8 atoms, 308 k-points, 1,680-point k-mesh for the density of states): 21 s on 16 vCPUs (AMD EPYC)."]}}